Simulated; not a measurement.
{"material": "amorphous SiO₂/largely crystalline HfO₂ with an oxide layer of 75% Dy and 25% Gd", "family": "dipole layers between amorphous silica and largely crystalline hafnia", "design": {"dopant": "Gd", "codopant": "Dy", "share": 75}, "added_cations_1e14_per_cm2": {"Dy": 5.44, "Gd": 1.81}, "method": "Learned potentials made this structure. NEP89 quenched the two films, and PET-MAD relaxed them, and then, with every mass set to 25 u, melted the middle of the stack at 5000 K, held it at 3200 K for 4.5 ps, cooled it to 1400 K in 9 ps and then to 100 K, and relaxed it. r²SCAN in VASP at 420 eV (PAW, Γ point, dipole correction) then relaxed it for up to 12 steps, towards 0.12 eV/Å. Atoms tagged 0 stayed where the potentials put them, and those tagged 2 moved as one body. A threshold shift is the vacuum step of a blank, which is the same stack with a layer of HfO₂, less this stack's. The learned potential is poor for open 4f shells, so it melted Y in place of Dy, and only the DFT relaxation tells the two apart. There Dy is trivalent, with its 4f electrons held in the core, so their levels are left out of the gap. The learned potential is poor for open 4f shells, so it melted Y in place of Gd, and only the DFT relaxation tells the two apart. There Gd is trivalent, with its 4f electrons held in the core, so their levels are left out of the gap. Our DFT code has no PAW file of Eu, Gd or Yb with 4f in the core, so VASP calculated these cells. The undoped ones are our DFT code's.", "check_against_measurements": "This method missed its check: for six elements, differences between mean shifts were 0.32 V off, where 0.25 was allowed and predicting no change gives 0.44. That supports a large change's direction, and not its size. The other quantities are unchecked. Measured with Dy alone, in other stacks: about −0.25 V from a 1 nm cap, of which an unknown share reached the interface (Van Elshocht et al., Journal of Vacuum Science and Technology B 27, 209, 2009). Measured with Gd alone, in other stacks: about −0.35 V from a cap of unknown dose, though +0.11 V without the gate's silicon overlayer (Caraveo-Frescas et al., Applied Physics Letters, 2012).", "limits": "There is no silicon channel, gate metal or fixed charge, and the layer was put at the interface by hand. The potentials have no explicit long-range electrostatics. PET-MAD's energies favour large dipoles more than r²SCAN's do, so it probably exaggerates differences between layers. The slab's free faces can set its gap. The melt's height is fixed by an assumed volume for each oxide, which the added thickness mostly repeats.", "note": "This is one small glass. Its step scatters from glass to glass by 0.6 to 1.2 V, depending on the layer, so only the mean of many is a prediction. A state's shares are of its weight inside VASP's PAW spheres, and another division would give other shares.", "caution": "Some of these results are doubtful; see the notes after them.", "zero_of_the_shifts": "The blank only adds HfO₂ to HfO₂, which should shift nothing, yet its vacuum step lies 0.26 ± 0.05 V from that of the stack with no layer, for an unknown cause. So the zero of these shifts is unsure by about that much, and those from the blank were mostly more negative than the measured ones.", "threshold_shift_of_all_cells_V": {"mean": -0.451, "standard_error": 0.075, "cells": 128, "mean_from_the_stack_with_no_layer": -0.186}, "r2SCAN": {"vacuum_step_hafnia_less_silica_eV": 0.509, "slab_gap_eV": 3.8, "highest_filled_state_shares": {"Si": 0.0, "O": 0.94, "Hf": 0.05, "Dy": 0.01, "Gd": 0.0}, "lowest_empty_state_shares": {"Si": 0.34, "O": 0.56, "Hf": 0.0, "Dy": 0.04, "Gd": 0.06}, "threshold_shift_V": -1.471, "largest_force_left_eV_per_angstrom": 0.117, "dopants": {"Dy": {"effective_coordination_number": 5.43, "oxygen_bond_angstrom": 2.281, "share_of_its_oxygens_on_Si": 0.4, "share_of_its_oxygens_on_Hf": 0.7}, "Gd": {"effective_coordination_number": 4.9, "oxygen_bond_angstrom": 2.26, "share_of_its_oxygens_on_Si": 0.64, "share_of_its_oxygens_on_Hf": 0.55}}, "Si_O_Si_bridges": 40, "oxygens_on_one_Si": 16, "O_O_bonds": 0}, "structure_from_the_learned_potentials": {"cell_angstrom": [10.5, 10.5, 29.0], "elements": "Si O Si O O Si Si O Si O O O O Si O Si O O O O Si O Si O O Si Si Si O O O O Si O O Si O O O Si O O O Si O Si O O O O O O O Si Si O O O O O O O Si Si Si O Si O O Si O O Hf Hf Hf Hf Hf O O O Hf Hf O Hf Hf O O O O O O Hf O O O O O O Hf Hf O Hf O O O O O O Hf O O O Hf O Hf O Hf Hf O O O O O Hf O Hf O O O O O Hf Hf O Hf Hf O O O O O O O O O Dy Dy O O Dy O O Dy O Gd O Gd Dy O O O O Dy O", "tags": "11110010100100000000010111100001010100101010001010110011000111111111001122212222211122112112121211111212111212122212112122121212122112212111212211111111111111111111", "positions_angstrom": [[7.448, 4.879, 8.956], [7.838, 8.886, 13.156], [3.139, 2.39, 10.967], [9.529, 9.788, 17.2], [0.617, 8.298, 5.603], [5.634, 7.336, 8.284], [6.858, 4.3, 11.697], [6.863, 6.361, 8.733], [9.956, 0.667, 13.8], [8.092, 10.269, 7.68], [0.619, 5.64, 5.739], [4.821, 7.873, 9.563], [3.835, 1.949, 5.113], [0.667, 4.243, 6.569], [4.625, 6.351, 7.458], [8.202, 0.136, 6.085], [4.425, 3.103, 7.354], [7.179, 9.641, 5.273], [0.771, 4.534, 8.167], [8.822, 2.155, 8.314], [4.677, 1.736, 8.193], [6.558, 4.089, 10.075], [8.435, 2.931, 6.947], [2.292, 8.496, 9.703], [7.686, 3.06, 12.284], [3.817, 5.138, 12.004], [4.883, 1.4, 13.573], [1.352, 7.004, 6.199], [7.817, 1.752, 5.962], [5.42, 7.312, 5.112], [9.778, 3.491, 6.247], [10.418, 2.247, 13.798], [3.579, 0.453, 5.756], [10.263, 0.182, 12.279], [2.006, 3.444, 6.136], [3.388, 7.304, 10.051], [9.753, 10.49, 5.605], [1.272, 7.04, 7.832], [2.903, 5.96, 9.257], [5.799, 8.831, 5.678], [4.051, 1.919, 12.262], [2.869, 7.014, 5.65], [5.764, 2.518, 14.472], [7.788, 0.97, 8.728], [6.238, 1.427, 8.517], [0.658, 9.84, 6.101], [8.91, 5.093, 9.633], [2.009, 0.063, 5.546], [0.531, 6.136, 10.31], [0.725, 9.852, 7.71], [8.286, 0.597, 10.218], [10.08, 8.547, 9.559], [3.978, 0.544, 7.334], [3.627, 3.347, 5.959], [10.036, 8.864, 15.984], [1.563, 2.094, 11.044], [5.976, 8.555, 7.271], [4.214, 4.76, 5.36], [7.401, 4.099, 7.47], [3.607, 6.711, 11.539], [0.795, 7.842, 16.239], [3.876, 1.856, 9.607], [9.546, 5.707, 11.125], [1.333, 5.745, 9.033], [7.162, 10.146, 13.952], [5.398, 4.815, 12.324], [0.93, 8.646, 8.809], [10.203, 4.373, 11.861], [4.566, 9.791, 5.195], [4.319, 6.324, 5.855], [8.32, 0.83, 13.798], [3.246, 4.042, 10.986], [6.776, 4.408, 22.357], [9.364, 2.655, 23.455], [4.113, 9.657, 23.448], [2.484, 4.167, 17.626], [9.366, 9.654, 23.453], [8.217, 0.908, 23.881], [5.367, 6.156, 21.872], [2.646, 6.157, 22.068], [1.53, 4.408, 22.359], [7.898, 5.148, 18.446], [6.444, 7.872, 20.298], [10.409, 2.773, 19.815], [9.363, 6.154, 23.455], [5.407, 4.411, 23.832], [1.444, 7.885, 20.124], [1.34, 4.462, 20.251], [0.157, 7.91, 23.821], [3.989, 7.519, 16.112], [0.023, 10.095, 14.903], [1.53, 7.908, 22.352], [3.475, 5.922, 18.232], [8.216, 4.408, 23.883], [4.106, 0.544, 19.664], [0.156, 4.403, 23.829], [8.964, 1.751, 16.192], [1.317, 0.988, 20.163], [2.625, 7.619, 17.489], [4.515, 2.165, 16.279], [7.112, 5.024, 14.434], [6.779, 7.903, 22.353], [4.168, 4.109, 16.232], [2.643, 2.66, 22.071], [6.651, 0.888, 20.239], [3.83, 3.363, 18.944], [8.682, 4.545, 16.762], [0.118, 2.65, 21.873], [5.359, 2.45, 19.658], [7.897, 6.154, 22.061], [9.282, 6.602, 18.371], [5.364, 2.666, 21.872], [6.78, 0.908, 22.353], [2.643, 9.658, 22.06], [2.416, 9.885, 19.673], [5.406, 0.909, 23.82], [10.203, 5.901, 16.384], [5.663, 9.633, 19.736], [8.217, 7.901, 23.881], [9.285, 4.474, 19.838], [7.892, 2.659, 22.067], [2.966, 7.911, 23.878], [1.915, 9.718, 17.809], [4.114, 2.659, 23.458], [9.754, 5.471, 14.388], [1.527, 0.907, 22.354], [9.23, 1.458, 18.863], [2.966, 0.906, 23.879], [5.889, 0.202, 13.104], [0.115, 9.659, 21.868], [5.407, 7.908, 23.824], [7.94, 0.714, 17.526], [8.091, 6.707, 13.78], [2.966, 4.411, 23.888], [4.115, 6.158, 23.457], [0.264, 6.127, 19.75], [5.366, 9.653, 21.865], [0.758, 3.089, 18.084], [6.097, 1.952, 17.677], [6.436, 4.286, 19.886], [0.122, 6.153, 21.874], [1.163, 5.963, 17.929], [0.157, 0.903, 23.827], [7.889, 9.655, 22.071], [3.904, 0.944, 14.768], [5.05, 6.237, 19.604], [6.105, 8.182, 16.506], [7.808, 5.628, 11.851], [2.633, 2.077, 16.831], [8.074, 3.126, 14.66], [9.521, 7.126, 12.022], [6.288, 7.326, 14.542], [0.641, 1.123, 17.112], [6.412, 6.345, 17.826], [9.034, 9.192, 11.295], [4.018, 8.442, 19.0], [5.001, 5.542, 14.796], [1.0, 4.285, 13.751], [6.918, 10.079, 15.541], [6.71, 9.638, 18.068], [1.275, 4.665, 15.846], [3.12, 5.062, 13.456], [9.871, 2.249, 11.279], [8.942, 7.718, 15.516]]}, "structure_after_r2SCAN": {"cell_angstrom": [10.5, 10.5, 29.0], "elements": "Si O Si O O Si Si O Si O O O O Si O Si O O O O Si O Si O O Si Si Si O O O O Si O O Si O O O Si O O O Si O Si O O O O O O O Si Si O O O O O O O Si Si Si O Si O O Si O O Hf Hf Hf Hf Hf O O O Hf Hf O Hf Hf O O O O O O Hf O O O O O O Hf Hf O Hf O O O O O O Hf O O O Hf O Hf O Hf Hf O O O O O Hf O Hf O O O O O Hf Hf O Hf Hf O O O O O O O O O Dy Dy O O Dy O O Dy O Gd O Gd Dy O O O O Dy O", "tags": "11110010100100000000010111100001010100101010001010110011000111111111001122212222211122112112121211111212111212122212112122121212122112212111212211111111111111111111", "positions_angstrom": [[7.39, 4.853, 8.945], [7.483, 8.602, 12.988], [2.957, 2.278, 10.874], [9.07, 9.462, 17.104], [0.617, 8.298, 5.603], [5.634, 7.336, 8.284], [6.645, 4.158, 11.618], [6.863, 6.361, 8.733], [9.646, 0.431, 13.752], [8.092, 10.269, 7.68], [0.619, 5.64, 5.739], [4.812, 7.852, 9.574], [3.835, 1.949, 5.113], [0.667, 4.243, 6.569], [4.625, 6.351, 7.458], [8.202, 0.136, 6.085], [4.425, 3.103, 7.354], [7.179, 9.641, 5.273], [0.771, 4.534, 8.167], [8.822, 2.155, 8.314], [4.677, 1.736, 8.193], [6.45, 4.016, 9.967], [8.435, 2.931, 6.947], [2.271, 8.48, 9.698], [7.446, 2.9, 12.198], [3.581, 5.003, 11.905], [4.594, 1.196, 13.496], [1.352, 7.004, 6.199], [7.817, 1.752, 5.962], [5.42, 7.312, 5.112], [9.778, 3.491, 6.247], [10.1, 2.024, 13.687], [3.579, 0.453, 5.756], [10.105, -0.061, 12.262], [2.006, 3.444, 6.136], [3.368, 7.287, 10.058], [9.753, 10.49, 5.605], [1.272, 7.04, 7.832], [2.902, 5.959, 9.216], [5.799, 8.831, 5.678], [3.792, 1.822, 12.21], [2.869, 7.014, 5.65], [5.456, 2.28, 14.426], [7.788, 0.97, 8.728], [6.238, 1.427, 8.517], [0.658, 9.84, 6.101], [8.857, 5.057, 9.589], [2.009, 0.063, 5.546], [0.511, 6.023, 10.347], [0.725, 9.852, 7.71], [8.249, 0.547, 10.202], [10.048, 8.454, 9.507], [3.978, 0.544, 7.334], [3.627, 3.347, 5.959], [9.636, 8.572, 15.891], [1.399, 1.888, 10.87], [5.976, 8.555, 7.271], [4.214, 4.76, 5.36], [7.401, 4.099, 7.47], [3.496, 6.615, 11.518], [0.381, 7.532, 16.127], [3.831, 1.807, 9.573], [9.481, 5.559, 11.083], [1.331, 5.72, 9.059], [6.839, 9.885, 13.774], [5.148, 4.614, 12.179], [0.912, 8.624, 8.799], [10.04, 4.178, 11.77], [4.566, 9.791, 5.195], [4.319, 6.324, 5.855], [8.017, 0.546, 13.572], [2.972, 3.94, 10.859], [6.242, 4.101, 22.143], [8.829, 2.348, 23.242], [3.579, 9.35, 23.234], [1.982, 3.86, 17.485], [8.831, 9.348, 23.239], [7.682, 0.601, 23.667], [4.833, 5.849, 21.659], [2.111, 5.85, 21.854], [0.995, 4.101, 22.146], [7.42, 4.828, 18.235], [5.97, 7.573, 20.074], [9.891, 2.477, 19.62], [8.828, 5.847, 23.241], [4.873, 4.104, 23.618], [0.934, 7.573, 19.934], [0.824, 4.158, 20.054], [-0.378, 7.603, 23.608], [3.578, 7.226, 16.01], [-0.352, 9.816, 14.845], [0.995, 7.601, 22.138], [2.991, 5.589, 18.078], [7.681, 4.101, 23.67], [3.61, 0.23, 19.48], [-0.378, 4.096, 23.616], [8.596, 1.398, 15.979], [0.799, 0.672, 19.921], [2.18, 7.305, 17.358], [4.04, 1.907, 16.198], [6.766, 4.805, 14.315], [6.244, 7.596, 22.14], [3.656, 3.812, 16.067], [2.108, 2.353, 21.858], [6.136, 0.574, 20.056], [3.398, 2.937, 18.621], [8.253, 4.217, 16.584], [-0.416, 2.343, 21.66], [4.912, 2.132, 19.472], [7.363, 5.847, 21.848], [8.778, 6.284, 18.165], [4.829, 2.359, 21.658], [6.245, 0.601, 22.14], [2.108, 9.352, 21.846], [1.929, 9.576, 19.509], [4.871, 0.602, 23.607], [9.761, 5.613, 16.256], [5.16, 9.329, 19.546], [7.682, 7.594, 23.667], [8.778, 4.171, 19.625], [7.358, 2.352, 21.853], [2.432, 7.604, 23.665], [1.468, 9.397, 17.644], [3.579, 2.352, 23.244], [9.395, 5.186, 14.266], [0.993, 0.6, 22.14], [8.703, 1.198, 18.662], [2.432, 0.599, 23.665], [5.565, -0.007, 12.959], [-0.419, 9.352, 21.654], [4.873, 7.601, 23.611], [7.492, 0.403, 17.296], [7.725, 6.463, 13.677], [2.431, 4.104, 23.675], [3.58, 5.851, 23.244], [-0.247, 5.825, 19.57], [4.831, 9.346, 21.651], [0.27, 2.792, 17.911], [5.689, 1.681, 17.511], [5.941, 3.994, 19.684], [-0.412, 5.846, 21.661], [0.68, 5.664, 17.799], [-0.378, 0.596, 23.614], [7.355, 9.348, 21.858], [3.592, 0.678, 14.645], [4.603, 5.94, 19.401], [5.672, 7.918, 16.345], [7.594, 5.482, 11.781], [2.125, 1.766, 16.597], [7.75, 2.905, 14.52], [9.375, 6.942, 11.977], [5.925, 7.105, 14.391], [0.208, 0.79, 17.037], [5.926, 5.992, 17.552], [8.852, 8.991, 11.242], [3.529, 8.12, 18.851], [4.638, 5.288, 14.769], [0.723, 4.057, 13.693], [6.615, 9.796, 15.367], [6.187, 9.402, 17.871], [0.869, 4.418, 15.746], [2.829, 4.879, 13.327], [9.751, 2.026, 11.274], [8.557, 7.434, 15.387]]}, "notes_on_the_results": {"known_limit": "Where our DFT code holds a lanthanide's 4f shell in the core, it uses pslibrary's PAW files with an added f projector. That projector was set by agreement with VASP, so a repeat in VASP isn't wholly independent. "}, "run_times": ["melt and quench of 2 cells with the learned potential PET-MAD, 64 runs (164 atoms): 3,601 to 6,739 s each on 4 vCPUs (AMD EPYC).", "r²SCAN relaxation in VASP, 128 runs (164 atoms): 1,107 to 6,938 s each on 16 vCPUs (AMD EPYC, Intel Xeon).", "HSE06 single point in VASP, 4 runs (164 atoms): 1,391 to 2,169 s each on 16 vCPUs (AMD EPYC, Intel Xeon)."]}